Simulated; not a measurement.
{"formula": "CuIr2S4", "space_group": "Fd-3m", "property": "surface energy and work function", "of": {"face": "(1 0 0)", "terminations": ["half a plane of Cu, with 2 S at 1.13 Å beneath it as cut", "half a plane of Cu, with 2 S at 1.13 Å beneath it as cut"]}, "method": {"name": "r²SCAN on a slab", "program": "dft", "known_error": "In our r²SCAN tests, work functions were 0.2 eV too low on average and up to 0.7 (37 faces of 16 crystals), and five elements' mean surface energies within 21% of measurement; compounds' are untested."}, "notes": ["The surface stress is rough: in our test on one face of a metal, it went from 0.8 to 1.9 N/m with the mesh and the thickness.", "The cut leaves half of one plane on each side, and a face that ends in a whole plane can have very different values.", "The cut breaks 8.2 Ir–S (2.37 Å) and 4.1 Cu–S (2.30 Å) bonds per nm², for the two new faces together.", "The slab's two sides end in the same planes, but their atoms may lie differently, so its energy and stress are their means, and any pair of numbers has one for each.", "The slab is bare and stoichiometric. A learned potential (PET-OMat) chose its cut and starting positions, from which r²SCAN relaxed it, with its middle held. A reconstruction may have been missed, and no other thickness was tried.", "The values leave out spin–orbit coupling."], "values": {"mean_surface_energy_J_per_m2": 0.91, "work_function_eV": [5.07, 5.11], "mean_tensile_surface_stress_averaged_over_directions_N_per_m": -0.7, "outer_atoms_move_out_from_slab_middle_A": [{"Cu": -0.68}, {"Cu": -0.76}]}, "structure": {"origin_choice": 2, "cell": {"a": 9.856}, "sites": [["Cu", "8a", 0.125, 0.125, 0.125], ["Ir", "16d", 0.5, 0.5, 0.5], ["S", "32e", 0.2599, 0.2599, 0.2599]], "relaxed_in": "r²SCAN", "starting_structure": "a measured one from the Crystallography Open Database", "slab": {"atoms": 84, "thickness_A": 14.8, "surface_cell": {"a": 6.97, "b": 13.94, "gamma": 90.0}}}, "ground_state": {"method": "r²SCAN", "program": "dft", "energy_above_hull_meV_per_atom": 0, "magnetic_order": "none"}, "notes_on_the_results": {"notes": ["Another cut of this face gives 0.92 J/m², as the mean of its two sides."]}, "run_times": {"this_property": ["The learned potential PET-OMat, first guess at the structure, which DFT may not use (14 atoms): 9 s on 4 vCPUs (Intel Xeon).", "The learned potential PET-OMat, screening and relaxations of candidate slabs, 3 runs (at most 112 atoms): from 2.3 min (1 face) to 5.3 min (8 faces) on 16 vCPUs (AMD EPYC), summing to 10 min.", "r²SCAN relaxation in a fixed cell, 5 runs (cell with vacuum): from 19 s (28 atoms, 36 k-points, 5 steps) to 4.2 min (84 atoms, 18 k-points, 8 steps) on 16 vCPUs (AMD EPYC), summing to 8.5 min.", "r²SCAN single point, 7 runs: from 21 s (28 atoms, 64 k-points, cell with vacuum) to 3.5 min (84 atoms, 32 k-points, cell with vacuum) on 16 vCPUs (AMD EPYC), summing to 9.9 min.", "r²SCAN single point, 3 runs (14 atoms): from 75 s (768 k-points) to 2.5 min (912 k-points) on 4 vCPUs (AMD EPYC), summing to 5.1 min.", "Together these used 8.0 vCPU-hours.", "These runs were for 5 cuts of its faces together."]}}